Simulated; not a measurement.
{"formula": "Pt3AgB", "space_group": "C2/m", "property": "optical response and colour of a metal", "method": {"name": "r²SCAN", "program": "dft", "known_error": "In our tests on 21 metals, its reflectance near 633 nm missed the measured one by 4 percentage points in the median, but by 19 to 28 in copper, TiN and AuAl₂, and in an earlier test by 38 in VN."}, "notes": ["The spectrum is that of independent particles, without local fields or spin–orbit coupling. The free electrons' damping isn't calculated, but taken as 0.1 eV. The transitions between bands are smeared by 0.1 eV, and their lifetimes, which would smooth peaks and dips, are left out.", "A reflectance is a flat surface's at normal incidence, and the colour is that of its mirror reflection in daylight. They and ε are means over polarisations. The film is free-standing and has that mean ε, and the sunlight is AM1.5G. The sphere is far smaller than the wavelength, and a value for a range is a mean over photon energy.", "r²SCAN puts the filled d bands of Ag too high, so any transitions from them begin too low, in a true metal by some tenths of an eV.", "The lowest plasmon is taken as the first energy at which ε₁ rises through zero with an ε₂ under 2, or under 5 if that zero is sharp. The strongest peak of energy loss can lie far higher. Over 8 eV ε₁ often grazes zero, so the plasmon can be many eV wide, and another zero could have counted. Its energy hasn't been tested against measurement."], "values": {"unscreened_plasma_energy_of_free_electrons_eV": 5.4, "least_unscreened_plasma_energy_over_polarisations_eV": 5.1, "polarisation_of_plasmon_and_onset": "in the direction in which the crystal conducts best", "lowest_plasmon_eV": 22.03, "interband_onset_eV": null, "reflectance_percent": {"450 nm": 48, "550 nm": 57, "633 nm": 62, "650 nm": 62}, "permittivity_at_633_nm": {"ε1": -7.7, "ε2": 16}, "interband_ε2": {"0.5 eV": 55, "0.75 eV": 51, "1 eV": 44, "1.25 eV": 31, "1.5 eV": 20, "2 eV": 16, "3 eV": 9.0, "5 eV": 7.1}, "plasmonic_quality_−ε1/ε2_at_633_nm": 0.47, "colour_CIELAB": {"L*": 80, "a*": 1, "b*": 9, "C*": 9}, "sunlight_absorbed_by_an_opaque_piece_percent": 36, "daylight_through_a_10_nm_film_percent": 30, "width_of_hyperbolic_range_eV": 0.0, "absorption_of_a_small_sphere_in_water_um2_per_um3": {"400 to 700 nm": 22, "700 to 1350 nm": 4.6}, "mean_interband_ε2_from_800_to_2500_nm": 40}, "structure": {"cell": {"a": 9.721, "b": 5.686, "c": 5.48, "beta": 106.94}, "sites": [["Pt", "4i", 0.0399, 0, 0.269], ["Pt", "8j", 0.2128, 0.246, 0.7306], ["Ag", "4i", 0.4633, 0, 0.7319], ["B", "4i", 0.1689, 0, 0.0015]], "relaxed_in": "r²SCAN", "starting_structure": "a calculated one from the Alexandria database"}, "ground_state": {"method": "r²SCAN", "program": "dft", "energy_above_hull_meV_per_atom": 0, "magnetic_order": "none"}, "notes_on_the_results": {"notes": ["The free electrons' plasma energy is 5.40 eV (5.8 at 8° from a, 5.2 along b and 5.1 nearly perpendicular to the ab plane). The plasmon is given for light polarised in the direction in which the crystal conducts best. That polarisation's ε₁ first rises through zero at 3.06 eV, but with an ε₂ of 8.0 that is too damped to count as a plasmon. The lowest zero that is sharp, or has little loss, is the plasmon at 22.03 eV.", "For light polarised in the direction in which the crystal conducts best, the ε₂ of the transitions between bands is already over 1 at 0.3 eV, the lowest energy that is looked at, so no onset is given. A clear window, in which it stays under 1 just above the plasmon, is looked for only where the plasmon lies under 5 eV.", "At 633 nm, depending on the polarisation, the reflectance runs from 57 to 66%, a contrast of 9 points.", "The absorption of a small sphere of it in water has no strong, clear peak between 0.5 and 5 eV, but rises to 56 μm² per μm³ by 5 eV. The sphere's plasmon needs ε₁ near −3.5 and a small ε₂.", "From 4.00 eV to 4.64 eV, ε₁ is negative for one polarisation and positive for another, and that is the widest of several such stretches. But to count as hyperbolic it has to be larger in size than ε₂ in both, and no such range is 0.05 eV wide. Within that stretch it comes nearest at 4.40 eV, where ε is −0.57 + 7.6i perpendicular to the ab plane and 0.90 + 8.3i along a."]}, "run_times": {"this_property": ["r²SCAN single point with independent-particle optics (10 atoms, 432 k-points, 153 bands, k·p interpolation between the k-points): 62 s on 16 vCPUs (AMD EPYC)."]}}